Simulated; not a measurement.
{"formula": "RbCuMoCl6", "space_group": "C2", "property": "altermagnetism and spin splitting", "method": {"name": "r²SCAN+U+rVV10 (U = 2.7 eV on Mo)", "program": "dft", "known_error": "Its classing of a given order agreed with a second analysis for all 137 antiferromagnets in our tests, so it is as sure as the calculated order and structure."}, "notes": ["The remaining notes are on the crystal's structure and ground state.", "r²SCAN binds monovalent Cu in halides too weakly against divalent Cu and the metal, by 0.3 to 0.5 eV for each Cu atom in our tests against measurement. So it makes the real CuCl, CuBr and CuI unstable, and halides with less Cu too stable.", "r²SCAN+U+rVV10 can choose the wrong magnetic order, or give one to a crystal that really has none."], "caution": "The crystal's structure or ground state is in some doubt; see the notes after the results.", "structure": {"cell": {"a": 6.512, "b": 10.592, "c": 7.324, "beta": 93.1}, "sites": [["Rb", "2a", 0, 0, 0], ["Cu", "2b", 0, 0.311, 0.5], ["Mo", "2b", 0, 0.6484, 0.5], ["Cl", "4c", 0.1345, 0.4686, 0.6902], ["Cl", "4c", 0.1696, 0.7958, 0.714], ["Cl", "4c", 0.1815, 0.1583, 0.6683]], "relaxed_in": "r²SCAN+U+rVV10 (U = 2.7 eV on Mo)", "starting_structure": "a calculated one from the Alexandria database"}, "values": {"is_altermagnet": false, "largest_spin_moment_within_a_sphere_μB": 2.09}, "ground_state": {"method": "r²SCAN+U+rVV10", "program": "dft", "energy_above_hull_meV_per_atom": 40, "magnetic_order": "antiferromagnetic"}, "notes_on_the_results": {"notes": ["In the calculated order, spins are parallel out to 3.57 Å, and opposed in all of the Cu–Mo pairs at 3.68 Å. The real crystal's pattern can be another.", "It isn't an altermagnet, since a translation takes one spin's atoms to the other's, which makes the two spins' bands the same at every k-point. None of the orders that were searched is one.", "The remaining notes are on the crystal's structure and ground state.", "The crystal's relaxation began in space group P312 with 9 atoms in the primitive cell, and didn't keep that symmetry.", "The gap in r²SCAN+U+rVV10 may be too narrow, but a U on Mo or W can also open a gap in a crystal that is really a metal."]}}